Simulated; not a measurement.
{"formula": "SrTiO3", "space_group": "R-3c", "property": "point defect", "of": {"defect": "interstitial O"}, "method": {"name": "r²SCAN supercell at one k-point, searched from several starting structures in PBEsol, corrected for its size, and set against HSE06's band edges", "program": "VASP 6.6.1, with our DFT code for the band edges and the permittivity, and pydefect 0.10.1 for the correction", "known_error": "This sort of defect wasn't checked systematically, but donors' levels deeper than 0.1 eV were 0.4 eV from measured ones on average, and anion vacancies' 0.6 eV; formation energies were 0.5 eV off for Schottky and Frenkel pairs, nearly all in halides, and a like calculation of neutral oxygen vacancies was 0.8 eV off."}, "notes": ["Charges from 0 to −2 were calculated, in a supercell of 60 atoms whose images lie 9.6 Å apart. There, at one mean-value k-point, away from Γ, VASP relaxed nine defect structures with PBEsol, and then, with r²SCAN, the best at each charge that the defect held. A relaxation stops, often at its first step in the second functional, once it is predicted to gain under 4 meV more in the first or 8 meV in the second, and that gain is counted. One that runs out of steps may have up to 50 meV left. The size correction (after Kumagai and Oba) uses a static permittivity taken as over 200. In our DFT code's perturbation theory with r²SCAN a polar vibration is imaginary, at 92i cm⁻¹, so the crystal has no static permittivity of its own, and that vibration is taken as real and very soft.", "O₂ is taken as no richer than at 1000 K and 1 bar, and all else is at 0 K.", "Each charge's spin was chosen at a k-point that splits degenerate levels, and in PBEsol unless another came close there, so a higher one may be the true one. Only its likeliest places were calculated, so a lower one may have been missed. Only the nearest neighbours are listed, so longer bonds may be left out. In such a compound of Ti, HSE06's gap may be too wide as well as too narrow, and the levels' depths err with it. The edges' error also passes into the formation energies of charged states, and of those with a shallow or localised carrier.", "The remaining notes are on the crystal's structure and ground state.", "The gap in r²SCAN is typically 20 to 30% too narrow, by our tests."], "caution": "Some of these results are doubtful; see the notes after them.", "structure": {"cell": {"a": 5.526, "c": 13.518}, "sites": [["Sr", "6a", 0, 0, 0.25], ["Ti", "6b", 0, 0, 0], ["O", "18e", 0.4815, 0, 0.25]], "relaxed_in": "r²SCAN", "starting_structure": "a calculated one from the Open Quantum Materials Database"}, "values": {"host_band_gap_eV": 3.4, "stable_charges": [0, -2], "further_charges_may_be_stable": true, "transition_levels": [{"charges": "0/-2", "above_valence_band_eV": 2.15, "below_conduction_band_eV": 1.25}], "formation_energy_with_fermi_level_at_valence_band_top_eV": {"0": 2.81, "-1": 5.3, "-2": 7.1}, "formation_energy_with_fermi_level_in_mid_gap_eV": 2.81, "growth_for_these_energies": {"favours_the_defect": "most", "chemical_potentials_from_elements_at_0_K_eV": {"O": -1.1}, "in_equilibrium_with": ["O₂ gas at 1000 K and 1 bar"]}, "opposite_growth": {"chemical_potentials_from_elements_at_0_K_eV": {"O": -5.39}, "in_equilibrium_with": ["solid Sr₄Ti₃O₁₀ from the Materials Project", "solid Ti₂O from the Materials Project"], "adds_to_formation_energy_eV": 4.29}, "capture_of_a_carrier": {"charge_before": -2, "captures": "hole", "zero_phonon_line_eV": 1.81, "relaxation_energy_eV": 1.24, "mean_phonon_energy_meV": 42, "huang_rhys_factor": 29.3, "classical_barrier_to_nonradiative_capture_eV": 0.06, "emission_peak_if_radiative_eV": null, "emission_width_at_300_K_eV": null}}, "ground_state": {"method": "r²SCAN", "program": "our DFT code", "energy_above_hull_meV_per_atom": 0, "magnetic_order": "none"}, "notes_on_the_results": {"notes": ["By its imaginary polar vibration the perfect crystal would distort at 0 K, and these numbers are for the undistorted form.", "Aligned by the mean electrostatic potential, HSE06's valence-band top lies 0.70 eV below r²SCAN's, and its conduction-band bottom 0.40 eV above r²SCAN's, whose gap is 2.31 eV with the supercell's settings. Unless it is said below, a deep level stays put while those edges move, so its depth changes by that edge's shift.", "The level (0/−2) takes more than one electron at once (negative U), and there the charge −1 lies 0.34 eV higher.", "At a charge of −2, it has 2 Ti at 1.96 Å, 1 O at 2.21 Å and 2 Sr at 2.34 Å, and one O atom has moved 1.0 Å away from it. At a charge of 0, it has 1 O at 1.42 Å, and one O atom has moved 0.7 Å away from it.", "From its element at 0 K, whatever else that would form, it costs 1.10 eV less.", "At a charge of −2 the defect can capture a hole from the valence-band top, which frees 1.81 eV. The atoms then move, by 2.2 amu^½ Å in mass-weighted distance, and give 1.24 eV to phonons, so the emission peaks at 0.57 eV. Of that relaxation, 0.29 eV is the correction for the cell's size, mostly for the ions' polarisation beyond it. The motion and its forces are only those within the cell. By the forces that set off that motion, the phonons' mean energy is 42 meV, and so the Huang–Rhys factor is 29. That makes the band 0.54 eV wide at half its height in the cold, and 0.66 eV at 300 K. The two states' parabolas cross 0.06 eV up, which is the classical barrier to capture without light. Any error in HSE06's gap passes into these energies. This capture is at the level (−1/−2), 1.81 eV above the valence-band top and 1.60 eV below the conduction-band bottom. That isn't among the levels above, since the state at a charge of −1 misses being stable by 0.34 eV where it comes nearest. In that state, with one unpaired electron and 91% of the atoms' spin on two O, it has 1 O at 1.91 Å and 2 Ti at 2.03 Å, and one O atom has moved 0.9 Å away from it. Stiff modes rule the phonons' mean energy, so the Huang–Rhys factor is a lower bound. By these energies so much of what the capture frees goes to phonons that it would hardly give light, so its peak and width are only for information. The hole is taken from its band's edge, though by this method it first traps itself in this crystal, by perhaps 0.20 eV, which would lower the zero-phonon line by as much. In our tests in GaN, this method's emission peaks were 0.15 to 0.9 eV too low.", "No run was made at a positive charge, since the search stops where PBEsol shows no level of the defect's own for more holes, so such a state isn't ruled out."]}, "run_times": {"this_property": ["Our DFT code, r²SCAN single point, 2 runs (10 atoms): 6 s (4×4×4 k-mesh) and 6 s (7×7×7 k-mesh) on 4 vCPUs (AMD EPYC).", "Our DFT code, HSE06 single point (10 atoms, 4×4×4 k-mesh): 10 s on 16 vCPUs (AMD EPYC).", "Our DFT code, r²SCAN single point with band energies (10 atoms, 243 k-points, bands at 4 k-points): 7 s on 4 vCPUs (AMD EPYC).", "Our DFT code, r²SCAN DFPT Γ-point phonons, permittivity and Born charges with their ground state (10 atoms, 5×5×5 k-mesh, further k-points of its own for the field's response): 19 s on 16 vCPUs (AMD EPYC).", "pydefect, finite-size charge corrections, 15 runs: 2 to 4 s each on 4 vCPUs, summing to 40 s.", "Its runs, timed or not, include those on the perfect crystal, and any on an element, but not those behind its hull of competing phases."]}}